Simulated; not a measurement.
{"formula": "Sn6TeSe3S2", "space_group": "C2/m", "property": "electric field gradients and quadrupole couplings", "method": {"name": "r²SCAN+rVV10", "program": "dft", "known_error": "These runs use's own PAW data, which differ from the ground state's."}, "notes": ["The gradients are for atoms at rest. Vzz is the tensor's principal value of largest size. A coupling is the size of eQVzz/h, for the isotope's tabulated quadrupole moment Q (Stone, IAEA, INDC(NDS)-0833, 2021). A site's number counts its element's sites in the structure's order.", "Spin–orbit coupling is left out, which can move the gradients at and beside Sn and Te. In our tests it moved some heavy elements' by next to nothing, and Bi's in Bi₂Se₃ by over half."], "caution": "Some of these results are doubtful; see the notes after them.", "structure": {"cell": {"a": 17.754, "b": 4.16, "c": 8.894, "beta": 96.7}, "sites": [["Sn", "4i", 0.177, 0, 0.5768], ["Sn", "4i", 0.1784, 0, 0.0813], ["Sn", "4i", 0.4934, 0, 0.7347], ["Te", "2a", 0, 0, 0], ["Se", "2c", 0, 0, 0.5], ["Se", "4i", 0.3427, 0, 0.229], ["S", "4i", 0.3319, 0, 0.7349]], "relaxed_in": "r²SCAN+rVV10", "starting_structure": "a calculated one from the Alexandria database"}, "values": {"sites": {"Sn1": {"Vzz_1e21_V_per_m2": 12.8, "asymmetry": 0.75}, "Sn2": {"Vzz_1e21_V_per_m2": -6.54, "asymmetry": 0.73}, "Sn3": {"Vzz_1e21_V_per_m2": 3.95, "asymmetry": 0.0}, "Te": {"Vzz_1e21_V_per_m2": 13.4, "asymmetry": 0.68}, "Se1": {"Vzz_1e21_V_per_m2": 2.94, "asymmetry": 0.88}, "Se2": {"Vzz_1e21_V_per_m2": 6.23, "asymmetry": 0.56}, "S": {"Vzz_1e21_V_per_m2": 3.55, "asymmetry": 0.25, "Vzz_axis": "along b", "isotope": "33S", "quadrupole_coupling_size_MHz": 5.95, "highest_NQR_line_MHz": 3.01}}}, "ground_state": {"method": "r²SCAN+rVV10", "program": "dft", "energy_above_hull_meV_per_atom": 65, "magnetic_order": "none"}, "notes_on_the_results": {"notes": ["By Löwdin's projections in the DFT code, S's p orbital along the axis of Vzz holds 1.47 electrons, and the two across it 1.57 each on average. These counts move charge from anions to cations, so they compare only between sites with like neighbours, and to about 0.03 electron. In our tests an imbalance of under 0.2 electron followed the gradient poorly.", "At Sn1, Sn2, Sn3, Te, Se1 and Se2, a coarser mesh of k-points may change the gradient by up to a quarter, or by 0.04 × 10²¹ V/m² where it is small.", "Where the asymmetry is near 1, Vzz's sign and axis say little.", "The remaining notes are on the crystal's structure and ground state.", "The crystal's relaxation moved far from the starting structure."]}, "run_times": {"this_property": ["r²SCAN+rVV10 single point with electric field gradients (12 atoms, 576 k-points): 2.9 min on 4 vCPUs (Intel Xeon).", "r²SCAN+rVV10 single point with electric field gradients on a coarser k-mesh as a check (12 atoms, 288 k-points): 51 s on 4 vCPUs (Intel Xeon).", "r²SCAN+rVV10 single point (12 atoms, 144 k-points): 17 s on 16 vCPUs (AMD EPYC).", "Together these used 19 vCPU-minutes."]}}